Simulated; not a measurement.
{"material": "amorphous Zr₀.₆La₀.₄O₁.₈ on Si", "family": "amorphous insulators on silicon, germanium and other cubic channels", "design": {"channel": "Si", "host": "Zr", "guest": "La", "share": 0.4, "nitrogen": 0}, "what": "one periodic stack of amorphous Zr₀.₆La₀.₄O₁.₈ and Si(001), with two interfaces", "formula": "La16Zr24O88Si88", "method": "A stack is periodic, with two abrupt interfaces on Si(001), and has no native oxide, interlayer, hydrogen or fixed charge. The insulator has just enough extra anions to take the electrons of the faces' cut bonds. The insulator was melted and quenched between the faces by the learned potential PET-MAD, with every mass set to 25 u, under restraints that keep the channel whole, its back bonds free of anions, the anions apart and the film unpolarised. Then r²SCAN relaxed it for up to about eight steps at one k-point, with the channel's inner planes held, and lined up the two sides by the potentials at their atoms. The insulator's edges are medians over 6 cells of the glass alone, which PET-MAD quenched and r²SCAN relaxed. They are from PBE0 with 1/ε∞ of exact exchange, in one snapshot of PET-MAD's zero-point and 300 K vibrations. The channel's edges are HSE06's at r²SCAN's lattice, with the valence edge raised as spin–orbit coupling raises r²SCAN's. The code is our DFT code, but for the channel's lattice and spin–orbit shift and the glass's ε∞, which are VASP's.", "check_against_measurements": {"summary": "This method failed its check, against internal photoemission from one group on 12 channels and photoemission from seven groups on silicon. Between channels, a change in the insulator's conduction edge over the channel's valence edge was 0.68 eV off (root mean square), where 0.5 was allowed and predicting no change gives 0.70. A change of insulator was 0.69 eV off for electrons, against 0.64, and 0.87 for holes, against 0.92. Without silica, both were about twice as far off as predicting no change. Against internal photoemission, the conduction edges of insulators other than silica lay 0.5 eV too low on silicon, on average, and 0.5 eV too high on germanium. Barriers for holes were 0.7 eV too high on average, and Al₂O₃'s and HfO₂'s on silicon 0.9 to 2.3 eV too high. Nine of the alloy channels weren't compared, SiGe among them. The channel's gap, which the barrier for electrons subtracts, is unchecked, as are the density, the permittivity and the bonds.", "properties": {}}, "caveats": ["The potential feels no long-range field, and it sets where the ions near the interface end up, and so the interface's dipole. Melting eight pairs again in r²SCAN moved their mean barriers by up to 0.7 eV, and the standard errors leave that out.", "A stack has a gap if r²SCAN gives it over 0.3 eV at its one k-point. The others are averaged in, and the mean is unsound if they are the majority.", "By our own rule, a cell is partly crystallised if its cations' strongest Bragg peak is over half a perfect crystal's. Glassy ones have 0.15 to 0.4 of it, and some lie between.", "The hybrid's gaps of these glasses can miss those of real films by about 2 eV either way. Silica's is 9.9 eV against a measured 8.9 (Afanas'ev and Stesmans, 2000)."], "why_null": "On silicon, melts by this potential put the conduction edges of Al₂O₃, AlN and ZrO₂ 0.9 to 1.7 eV below those from internal photoemission, so such melts' barriers are left null where the cations are mostly Al or mostly Zr.", "against_photoemission": "This very pair wasn't compared. In the check's ZrO₂ on Si, the insulator's conduction edge over the channel's valence edge is 0.57 eV below the median of 3 series of measurements (whose values span 1.0 eV), and the barrier for holes is 0.30 eV above the median of 3 series of measurements (whose values span 0.6 eV). This design may miss by another amount.", "this_stack": {"electron_barrier_ev": null, "hole_barrier_ev": null, "r2scan_gap_at_one_k_point_ev": 1.178}, "mean_of_all_stacks": {"electron_barrier_ev": null, "hole_barrier_ev": null, "percent_with_a_gap": 100.0}, "partly_crystallised": false, "strongest_bragg_peak_of_the_cations": 0.282, "mean_atom_of_the_channel_faces": {"bonds_to_insulator_anions": 2.0, "bonds_to_insulator_cations": 0.0, "bonds_along_the_face": 0.0, "share_with_under_four_bonds": 0.0}, "largest_force_left_ev_angstrom": 0.088, "quench_ps": 13.8, "structure_from_learned_potential": {"lattice_angstrom": [[10.88, 0.0, 0.0], [0.0, 10.88, 0.0], [0.0, 0.0, 30.718]], "sites_fractional": [["Si", 0.987, 0.9719, 0.4433], ["Si", 0.285, 0.2594, 0.4456], ["Si", 0.0191, 0.5121, 0.4415], ["Si", 0.2315, 0.7129, 0.4425], ["Si", 0.5261, 0.008, 0.4415], ["Si", 0.7281, 0.2175, 0.4516], ["Si", 0.4795, 0.4739, 0.442], ["Si", 0.7722, 0.7728, 0.4387], ["Si", 0.1321, 0.3665, 0.4012], ["Si", 0.3824, 0.1193, 0.3992], ["Si", 0.1281, 0.865, 0.3996], ["Si", 0.3744, 0.6146, 0.3968], ["Si", 0.6313, 0.3666, 0.4031], ["Si", 0.8761, 0.1222, 0.403], ["Si", 0.6318, 0.8763, 0.3948], ["Si", 0.88, 0.6236, 0.3982], ["Si", 0.9998, 0.248, 0.3567], ["Si", 0.2499, 0.9979, 0.3558], ["Si", 0.0006, 0.7496, 0.3534], ["Si", 0.2469, 0.4941, 0.3535], ["Si", 0.5035, 0.2498, 0.3552], ["Si", 0.7547, 0.0052, 0.3535], ["Si", 0.4992, 0.7479, 0.3543], ["Si", 0.7492, 0.4973, 0.3563], ["Si", 0.125, 0.125, 0.3099], ["Si", 0.375, 0.375, 0.3099], ["Si", 0.125, 0.625, 0.3099], ["Si", 0.375, 0.875, 0.3099], ["Si", 0.625, 0.125, 0.3099], ["Si", 0.875, 0.375, 0.3099], ["Si", 0.625, 0.625, 0.3099], ["Si", 0.875, 0.875, 0.3099], ["Si", 0.0, 0.0, 0.2656], ["Si", 0.25, 0.25, 0.2656], ["Si", 0.0, 0.5, 0.2656], ["Si", 0.25, 0.75, 0.2656], ["Si", 0.5, 0.0, 0.2656], ["Si", 0.75, 0.25, 0.2656], ["Si", 0.5, 0.5, 0.2656], ["Si", 0.75, 0.75, 0.2656], ["Si", 0.125, 0.375, 0.2214], ["Si", 0.375, 0.125, 0.2214], ["Si", 0.125, 0.875, 0.2214], ["Si", 0.375, 0.625, 0.2214], ["Si", 0.625, 0.375, 0.2214], ["Si", 0.875, 0.125, 0.2214], ["Si", 0.625, 0.875, 0.2214], ["Si", 0.875, 0.625, 0.2214], ["Si", 0.0, 0.25, 0.1771], ["Si", 0.25, 0.0, 0.1771], ["Si", 0.0, 0.75, 0.1771], ["Si", 0.25, 0.5, 0.1771], ["Si", 0.5, 0.25, 0.1771], ["Si", 0.75, 0.0, 0.1771], ["Si", 0.5, 0.75, 0.1771], ["Si", 0.75, 0.5, 0.1771], ["Si", 0.125, 0.125, 0.1328], ["Si", 0.375, 0.375, 0.1328], ["Si", 0.125, 0.625, 0.1328], ["Si", 0.375, 0.875, 0.1328], ["Si", 0.625, 0.125, 0.1328], ["Si", 0.875, 0.375, 0.1328], ["Si", 0.625, 0.625, 0.1328], ["Si", 0.875, 0.875, 0.1328], ["Si", 0.9932, 0.0071, 0.0866], ["Si", 0.2478, 0.2523, 0.0851], ["Si", 0.0054, 0.4953, 0.0889], ["Si", 0.2464, 0.755, 0.0905], ["Si", 0.4932, 0.0062, 0.0901], ["Si", 0.7456, 0.2565, 0.0856], ["Si", 0.502, 0.4987, 0.0872], ["Si", 0.7504, 0.752, 0.0886], ["Si", 0.1279, 0.3816, 0.0381], ["Si", 0.3732, 0.124, 0.0411], ["Si", 0.1214, 0.8785, 0.0455], ["Si", 0.3769, 0.6338, 0.0481], ["Si", 0.6245, 0.3846, 0.037], ["Si", 0.8705, 0.1348, 0.0391], ["Si", 0.627, 0.8908, 0.0483], ["Si", 0.878, 0.6203, 0.0475], ["Si", 0.9778, 0.2787, 0.9936], ["Si", 0.2654, 0.9715, 0.9988], ["Si", 0.013, 0.7322, 0.0045], ["Si", 0.2379, 0.5436, 1.0], ["Si", 0.509, 0.2363, 0.9963], ["Si", 0.7151, 0.0295, 0.998], ["Si", 0.4926, 0.7762, 0.0075], ["Si", 0.7787, 0.4993, 0.9949], ["La", 0.7305, 0.2535, 0.8968], ["La", 0.8537, 0.1841, 0.7104], ["O", 0.0401, 0.2438, 0.6603], ["O", 0.2003, 0.9834, 0.654], ["O", 0.038, 0.1047, 0.7477], ["O", 0.6082, 0.3501, 0.572], ["O", 0.1027, 0.7998, 0.753], ["O", 0.1, 0.936, 0.5732], ["O", 0.3758, 0.8659, 0.9913], ["O", 0.7727, 0.8045, 0.6529], ["Zr", 0.6372, 0.2615, 0.7908], ["Zr", 0.3626, 0.5075, 0.7954], ["O", 0.2215, 0.6769, 0.5726], ["Zr", 0.0664, 0.2721, 0.8837], ["O", 0.9142, 0.488, 0.5999], ["O", 0.7889, 0.6005, 0.8591], ["Zr", 0.6148, 0.53, 0.8682], ["O", 0.1231, 0.6383, 0.9846], ["O", 0.51, 0.7242, 0.5542], ["O", 0.9917, 0.3714, 0.7323], ["O", 0.4136, 0.4887, 0.6283], ["La", 0.5032, 0.7326, 0.6291], ["O", 0.3878, 0.5636, 0.7333], ["O", 0.403, 0.9024, 0.8654], ["O", 0.2951, 0.7147, 0.6613], ["O", 0.2658, 0.3504, 0.7075], ["O", 0.7367, 0.3846, 0.7549], ["Zr", 0.6569, 0.1646, 0.5595], ["O", 0.4028, 0.0488, 0.6966], ["O", 0.7499, 0.9484, 0.9551], ["O", 0.1282, 0.6098, 0.4565], ["Zr", 0.3864, 0.0521, 0.6285], ["O", 0.2141, 0.9711, 0.9491], ["O", 0.9225, 0.3847, 0.8765], ["O", 0.1122, 0.9597, 0.8333], ["O", 0.6107, 0.7442, 0.8754], ["O", 0.1367, 0.5009, 0.641], ["La", 0.8985, 0.7999, 0.7223], ["O", 0.1949, 0.4378, 0.7929], ["O", 0.0623, 0.2411, 0.8176], ["O", 0.8484, 0.8279, 0.8837], ["Zr", 0.2978, 0.5255, 0.6747], ["O", 0.0095, 0.641, 0.8282], ["O", 0.6322, 0.8624, 0.7914], ["O", 0.9421, 0.4391, 0.4786], ["O", 0.7984, 0.6615, 0.7699], ["Zr", 0.9783, 0.423, 0.6653], ["O", 0.5551, 0.1368, 0.751], ["O", 0.9661, 0.6423, 0.5276], ["La", 0.0288, 0.2533, 0.5114], ["O", 0.769, 0.5984, 0.9543], ["O", 0.2441, 0.1953, 0.4911], ["O", 0.6202, 0.1134, 0.4613], ["Zr", 0.4989, 0.737, 0.4957], ["O", 0.4257, 0.2823, 0.956], ["O", 0.1324, 0.7649, 0.8914], ["O", 0.4153, 0.4822, 0.8653], ["O", 0.1561, 0.4013, 0.5493], ["Zr", 0.1446, 0.2895, 0.758], ["La", 0.2183, 0.971, 0.7306], ["La", 0.2716, 0.9879, 0.5266], ["O", 0.9211, 0.0198, 0.6514], ["O", 0.3052, 0.7633, 0.4848], ["La", 0.8904, 0.4632, 0.7997], ["O", 0.6959, 0.3892, 0.8374], ["O", 0.2625, 0.2342, 0.8804], ["O", 0.5391, 0.6119, 0.806], ["Zr", 0.739, 0.9829, 0.6363], ["O", 0.438, 0.2341, 0.6429], ["O", 0.0259, 0.2117, 0.9495], ["Zr", 0.0653, 0.1042, 0.6186], ["O", 0.2452, 0.1457, 0.5889], ["O", 0.3829, 0.3685, 0.4603], ["O", 0.6963, 0.7256, 0.4813], ["O", 0.4617, 0.3494, 0.7817], ["O", 0.7665, 0.249, 0.502], ["O", 0.9662, 0.1703, 0.5706], ["O", 0.3464, 0.8975, 0.591], ["Zr", 0.1284, 0.7733, 0.8183], ["La", 0.9866, 0.5902, 0.9026], ["O", 0.7622, 0.6917, 0.5698], ["O", 0.6221, 0.1409, 0.9785], ["Zr", 0.5563, 0.9431, 0.7252], ["La", 0.3577, 0.3284, 0.5736], ["Zr", 0.727, 0.7719, 0.9301], ["O", 0.8906, 0.893, 0.7953], ["O", 0.0055, 0.7304, 0.6123], ["La", 0.3814, 0.1054, 0.833], ["O", 0.5508, 0.7438, 0.96], ["O", 0.6241, 0.4184, 0.918], ["La", 0.774, 0.5342, 0.5243], ["O", 0.6871, 0.1715, 0.6249], ["O", 0.8004, 0.3533, 0.6641], ["Zr", 0.3315, 0.3867, 0.9118], ["O", 0.4815, 0.1222, 0.5619], ["O", 0.1477, 0.4319, 0.907], ["O", 0.5478, 0.3699, 0.699], ["O", 0.5501, 0.948, 0.6437], ["Zr", 0.1828, 0.8065, 0.6159], ["O", 0.8082, 0.1652, 0.7901], ["O", 0.8784, 0.8693, 0.4589], ["O", 0.934, 0.1163, 0.8751], ["Zr", 0.7724, 0.7701, 0.8238], ["Zr", 0.9606, 0.0693, 0.8093], ["Zr", 0.0814, 0.5609, 0.5714], ["La", 0.3265, 0.7755, 0.9178], ["Zr", 0.8242, 0.6413, 0.629], ["O", 0.4025, 0.9175, 0.7735], ["Zr", 0.4725, 0.7954, 0.8171], ["O", 0.4784, 0.9306, 0.4835], ["O", 0.3204, 0.5353, 0.9557], ["O", 0.5263, 0.5479, 0.4847], ["Zr", 0.6256, 0.3628, 0.6398], ["O", 0.9423, 0.7781, 0.9607], ["O", 0.3019, 0.6949, 0.8194], ["La", 0.9157, 0.8461, 0.5461], ["O", 0.9105, 0.5958, 0.6871], ["O", 0.5774, 0.1754, 0.8491], ["O", 0.0458, 0.018, 0.4887], ["O", 0.8748, 0.3874, 0.9779], ["La", 0.6188, 0.5634, 0.7306], ["O", 0.6569, 0.5566, 0.646], ["O", 0.7304, 0.9944, 0.7078], ["O", 0.5558, 0.7686, 0.7076], ["La", 0.0159, 0.9495, 0.9149], ["O", 0.7458, 0.9942, 0.569], ["O", 0.2874, 0.163, 0.7638], ["Zr", 0.4222, 0.2401, 0.7155]]}, "structure_after_r2scan": {"lattice_angstrom": [[10.88, 0.0, 0.0], [0.0, 10.88, 0.0], [0.0, 0.0, 30.718]], "sites_fractional": [["Si", 0.9869, 0.9717, 0.4428], ["Si", 0.2841, 0.2618, 0.4452], ["Si", 0.0181, 0.5125, 0.4418], ["Si", 0.2305, 0.7123, 0.4424], ["Si", 0.5253, 0.008, 0.4417], ["Si", 0.7264, 0.2182, 0.4511], ["Si", 0.4805, 0.4743, 0.4414], ["Si", 0.7716, 0.7734, 0.4389], ["Si", 0.1314, 0.3677, 0.401], ["Si", 0.3811, 0.1194, 0.3994], ["Si", 0.1277, 0.8645, 0.3995], ["Si", 0.3745, 0.6153, 0.3967], ["Si", 0.6307, 0.3662, 0.4026], ["Si", 0.8756, 0.1227, 0.403], ["Si", 0.6316, 0.8769, 0.3948], ["Si", 0.8789, 0.6237, 0.3985], ["Si", 0.9998, 0.2483, 0.3564], ["Si", 0.2495, 0.9976, 0.3556], ["Si", 0.9999, 0.7491, 0.3533], ["Si", 0.2469, 0.4944, 0.3533], ["Si", 0.5026, 0.2489, 0.3549], ["Si", 0.7547, 0.0054, 0.3532], ["Si", 0.4992, 0.7481, 0.3543], ["Si", 0.7493, 0.4974, 0.356], ["Si", 0.125, 0.125, 0.3099], ["Si", 0.375, 0.375, 0.3099], ["Si", 0.125, 0.625, 0.3099], ["Si", 0.375, 0.875, 0.3099], ["Si", 0.625, 0.125, 0.3099], ["Si", 0.875, 0.375, 0.3099], ["Si", 0.625, 0.625, 0.3099], ["Si", 0.875, 0.875, 0.3099], ["Si", 0.0, 0.0, 0.2656], ["Si", 0.25, 0.25, 0.2656], ["Si", 0.0, 0.5, 0.2656], ["Si", 0.25, 0.75, 0.2656], ["Si", 0.5, 0.0, 0.2656], ["Si", 0.75, 0.25, 0.2656], ["Si", 0.5, 0.5, 0.2656], ["Si", 0.75, 0.75, 0.2656], ["Si", 0.125, 0.375, 0.2214], ["Si", 0.375, 0.125, 0.2214], ["Si", 0.125, 0.875, 0.2214], ["Si", 0.375, 0.625, 0.2214], ["Si", 0.625, 0.375, 0.2214], ["Si", 0.875, 0.125, 0.2214], ["Si", 0.625, 0.875, 0.2214], ["Si", 0.875, 0.625, 0.2214], ["Si", 0.0, 0.25, 0.1771], ["Si", 0.25, 0.0, 0.1771], ["Si", 0.0, 0.75, 0.1771], ["Si", 0.25, 0.5, 0.1771], ["Si", 0.5, 0.25, 0.1771], ["Si", 0.75, 0.0, 0.1771], ["Si", 0.5, 0.75, 0.1771], ["Si", 0.75, 0.5, 0.1771], ["Si", 0.125, 0.125, 0.1328], ["Si", 0.375, 0.375, 0.1328], ["Si", 0.125, 0.625, 0.1328], ["Si", 0.375, 0.875, 0.1328], ["Si", 0.625, 0.125, 0.1328], ["Si", 0.875, 0.375, 0.1328], ["Si", 0.625, 0.625, 0.1328], ["Si", 0.875, 0.875, 0.1328], ["Si", 0.9928, 0.0072, 0.0869], ["Si", 0.2474, 0.2521, 0.0853], ["Si", 0.005, 0.4956, 0.0888], ["Si", 0.2465, 0.7547, 0.0906], ["Si", 0.4927, 0.0059, 0.0903], ["Si", 0.7448, 0.2567, 0.0857], ["Si", 0.5014, 0.4988, 0.0875], ["Si", 0.7502, 0.752, 0.0889], ["Si", 0.1273, 0.381, 0.0379], ["Si", 0.3712, 0.1228, 0.0414], ["Si", 0.1199, 0.8779, 0.0458], ["Si", 0.3758, 0.6325, 0.0482], ["Si", 0.6226, 0.3842, 0.0372], ["Si", 0.8691, 0.1337, 0.0392], ["Si", 0.6264, 0.8895, 0.0486], ["Si", 0.8766, 0.6204, 0.0479], ["Si", 0.976, 0.278, 0.9939], ["Si", 0.2638, 0.9697, 0.9993], ["Si", 0.0111, 0.7319, 0.0048], ["Si", 0.236, 0.5437, 0.9999], ["Si", 0.507, 0.2355, 0.9971], ["Si", 0.7128, 0.0288, 0.9982], ["Si", 0.4905, 0.7759, 0.0081], ["Si", 0.7776, 0.4982, 0.9955], ["La", 0.7272, 0.2514, 0.8967], ["La", 0.8484, 0.1817, 0.7099], ["O", 0.0327, 0.2418, 0.6595], ["O", 0.1922, 0.9799, 0.6538], ["O", 0.0321, 0.1015, 0.7475], ["O", 0.6024, 0.3493, 0.5712], ["O", 0.0964, 0.7972, 0.7528], ["O", 0.0936, 0.9332, 0.5726], ["O", 0.3744, 0.8651, 0.9917], ["O", 0.7648, 0.8037, 0.6514], ["Zr", 0.6316, 0.2597, 0.7908], ["Zr", 0.3586, 0.5053, 0.7955], ["O", 0.2149, 0.6742, 0.5724], ["Zr", 0.0644, 0.2705, 0.8837], ["O", 0.9068, 0.4869, 0.5991], ["O", 0.7852, 0.5984, 0.8588], ["Zr", 0.6107, 0.5281, 0.8682], ["O", 0.1208, 0.6377, 0.9849], ["O", 0.5047, 0.7185, 0.5538], ["O", 0.987, 0.3703, 0.7317], ["O", 0.4079, 0.4856, 0.6296], ["La", 0.4972, 0.7296, 0.6288], ["O", 0.3825, 0.5598, 0.7333], ["O", 0.3999, 0.8993, 0.8651], ["O", 0.2898, 0.713, 0.6608], ["O", 0.261, 0.3476, 0.7075], ["O", 0.7315, 0.3837, 0.7555], ["Zr", 0.6503, 0.1641, 0.5583], ["O", 0.3964, 0.0462, 0.6964], ["O", 0.7459, 0.9485, 0.9549], ["O", 0.1276, 0.6094, 0.4569], ["Zr", 0.38, 0.0497, 0.6285], ["O", 0.2111, 0.9694, 0.9497], ["O", 0.9207, 0.3835, 0.877], ["O", 0.1053, 0.9558, 0.8336], ["O", 0.6053, 0.7393, 0.8761], ["O", 0.1298, 0.4988, 0.641], ["La", 0.8909, 0.7998, 0.7219], ["O", 0.1912, 0.4353, 0.7927], ["O", 0.0557, 0.241, 0.8174], ["O", 0.8424, 0.8256, 0.8839], ["Zr", 0.2902, 0.5251, 0.6749], ["O", 0.0061, 0.6381, 0.8284], ["O", 0.6263, 0.8612, 0.7917], ["O", 0.9403, 0.4391, 0.4788], ["O", 0.7935, 0.6609, 0.7696], ["Zr", 0.9707, 0.4212, 0.6651], ["O", 0.5452, 0.1326, 0.753], ["O", 0.9617, 0.6425, 0.5269], ["La", 0.0252, 0.2515, 0.5117], ["O", 0.7665, 0.5961, 0.9546], ["O", 0.2418, 0.1985, 0.4907], ["O", 0.6191, 0.1137, 0.4615], ["Zr", 0.4975, 0.7367, 0.4956], ["O", 0.4218, 0.2807, 0.9574], ["O", 0.1317, 0.7609, 0.8913], ["O", 0.4109, 0.4836, 0.8658], ["O", 0.1498, 0.4007, 0.5495], ["Zr", 0.1396, 0.2881, 0.7578], ["La", 0.2115, 0.9684, 0.7305], ["La", 0.2678, 0.989, 0.5265], ["O", 0.913, 0.0177, 0.651], ["O", 0.3038, 0.764, 0.4846], ["La", 0.8867, 0.4608, 0.7998], ["O", 0.6924, 0.3858, 0.838], ["O", 0.2606, 0.2343, 0.8795], ["O", 0.5357, 0.6088, 0.8057], ["Zr", 0.7305, 0.9829, 0.6358], ["O", 0.428, 0.2315, 0.6425], ["O", 0.0222, 0.2109, 0.9496], ["Zr", 0.0578, 0.1005, 0.6184], ["O", 0.2375, 0.1429, 0.5884], ["O", 0.3825, 0.3703, 0.4599], ["O", 0.6963, 0.7284, 0.4818], ["O", 0.4576, 0.3473, 0.7821], ["O", 0.7635, 0.2519, 0.5015], ["O", 0.9593, 0.1667, 0.5701], ["O", 0.3406, 0.8956, 0.5907], ["Zr", 0.1243, 0.7699, 0.818], ["La", 0.9838, 0.5864, 0.9026], ["O", 0.7559, 0.6893, 0.5693], ["O", 0.6197, 0.1403, 0.979], ["Zr", 0.5497, 0.9413, 0.7255], ["La", 0.3498, 0.3264, 0.5739], ["Zr", 0.7235, 0.771, 0.9307], ["O", 0.8835, 0.8921, 0.7953], ["O", 0.9991, 0.7285, 0.6124], ["La", 0.3796, 0.1021, 0.832], ["O", 0.5486, 0.7416, 0.9609], ["O", 0.618, 0.4159, 0.9181], ["La", 0.7682, 0.5302, 0.5242], ["O", 0.6786, 0.1707, 0.6244], ["O", 0.794, 0.3521, 0.6639], ["Zr", 0.3298, 0.3848, 0.9121], ["O", 0.4747, 0.1215, 0.5613], ["O", 0.1451, 0.4288, 0.9084], ["O", 0.5467, 0.3604, 0.6992], ["O", 0.5427, 0.946, 0.6436], ["Zr", 0.1764, 0.8043, 0.6152], ["O", 0.8025, 0.1625, 0.7897], ["O", 0.8774, 0.8708, 0.4587], ["O", 0.9314, 0.1144, 0.8753], ["Zr", 0.7671, 0.7682, 0.8237], ["Zr", 0.9548, 0.0685, 0.8091], ["Zr", 0.0743, 0.5599, 0.5711], ["La", 0.3258, 0.7722, 0.9173], ["Zr", 0.8178, 0.6401, 0.6286], ["O", 0.3948, 0.9138, 0.7735], ["Zr", 0.4676, 0.7921, 0.8166], ["O", 0.477, 0.9308, 0.4835], ["O", 0.3177, 0.5354, 0.9556], ["O", 0.5311, 0.5475, 0.4839], ["Zr", 0.6189, 0.3608, 0.6393], ["O", 0.9384, 0.7776, 0.9613], ["O", 0.2976, 0.6916, 0.8191], ["La", 0.9074, 0.8443, 0.5456], ["O", 0.9019, 0.5943, 0.6868], ["O", 0.5737, 0.1732, 0.8492], ["O", 0.0465, 0.0187, 0.4879], ["O", 0.8733, 0.3867, 0.9783], ["La", 0.6156, 0.5595, 0.73], ["O", 0.6505, 0.555, 0.6457], ["O", 0.7225, 0.9941, 0.7073], ["O", 0.5512, 0.7666, 0.7084], ["La", 0.0149, 0.9449, 0.9135], ["O", 0.7371, 0.9929, 0.5687], ["O", 0.2811, 0.1609, 0.7637], ["Zr", 0.4154, 0.2368, 0.7154]]}, "definitions": "The barrier for holes is the channel's valence edge less the insulator's, and that for electrons is the insulator's conduction edge less the channel's. By our own rule, the glass's valence edge passes over one filled level for every 20 anions, which in oxides usually puts it 0.2 to 0.7 eV under the highest, and with nitrogen can put it further. Its conduction edge passes over up to as many empty levels that are spread over fewer than ten atoms.", "run_times": ["r²SCAN and HSE06 on the channel's crystal in our DFT code (8 atoms): 26 s on 16 vCPUs (Intel Xeon).", "melt, quench and vibrations of the glass with PET-MAD, 6 runs (98 atoms): 708 to 824 s each on 4 vCPUs (Intel Xeon).", "r²SCAN relaxation of the glass in our DFT code, 6 runs (98 atoms): 171 to 575 s each on 16 vCPUs (AMD EPYC, Intel Xeon).", "levels of the glass in our DFT code, once with HSE06 and twice with dielectric-dependent PBE0, 6 runs (98 atoms): 228 to 655 s each on 16 vCPUs (AMD EPYC, Intel Xeon).", "melt and quench of the insulator on the channel with PET-MAD, 10 runs (216 atoms): 829 to 1,360 s each on 16 vCPUs (AMD EPYC, Intel Xeon).", "r²SCAN relaxation of the stack in our DFT code, 10 runs (216 atoms): 120 to 370 s each on 16 vCPUs (AMD EPYC, Intel Xeon)."]}